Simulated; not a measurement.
{"film": "amorphous GeS₂", "gas": "Cl₂", "method": "Plane-wave PAW DFT in VASP 6.6.1, at Γ, in fixed periodic cells with one neutral molecule or atom of the gas. The learned potential PET-MAD-S 1.6, with D3, proposed the sites and paths, and chose the optimiser's steps. Any structure here was then relaxed on r²SCAN+rVV10's own forces, with a cutoff of 400 eV and VASP's standard PAW datasets for most non-metals. Those settings also gave the vibrations, and leave multiple bonds such as N₂'s about 1% too long. Energies are single points at those structures, with more accurate datasets and a cutoff of 600 eV, in r²SCAN+rVV10, rev-vdW-DF2, PBE0-D3(BJ) and r²SCAN. The last lacks long-range dispersion, and any of them may prefer another site or path than the first's. Spin is assumed to be absent. Energies have no zero-point or thermal term, unless they say so.", "cells": "The film is modelled by 6 periodic cells, with no surface, which were chosen from 10 for a low energy and a wide gap. First a learned NEP potential quenched them from the melt at a median of about 0.5 K/ps under 0.3 GPa, and the learned PET-MAD-S 1.6 annealed those. r²SCAN, in an earlier build of our DFT code, then aged each by keeping whichever of over 100 local disturbances lowered it, and r²SCAN+rVV10 relaxed it to zero stress. This case tried 5 of them, with their atoms relaxed again in VASP.", "check_against_measurements": "This case has no verdict of its own. r²SCAN+rVV10's medians, with zero-point energy, were compared with measurements by marks that were set beforehand. For He, Ne, H₂, O₂, Ar and N₂ in plain, melt-quenched amorphous SiO₂ they're 0.07 eV from silica glass's heats of solution on average, and five bind too strongly. That passes the mark of 0.1 eV, but is 64% of their mean size, so it shows little more than that they're small. SiO₂ of ordinary density that was built by bond switching does the same.", "known_errors": "These are in r²SCAN+rVV10, with percentages of the values' mean size. A case's cells scatter by 0.12 eV (33%) on average, as a standard deviation, so a median of five is itself rough. In cells of 22 films, nearly all of light elements, eight k-points, relaxing at the final settings, or single points in a second code (our DFT code) each moved the value by at most 0.006 eV (under 2%) on average, as did eight copies of the cell with one molecule, in the learned potential. A harder search from another seed found a site more than 0.05 eV lower in 1 of 30 cells, by 0.38 eV (57% of that one).", "film_alone": {"atoms_in_a_cell": {"Ge": 34, "S": 68}, "density_g_per_cm3": 2.72, "median_gap_at_Γ_eV": {"r²SCAN+rVV10": 1.5, "rev-vdW-DF2": 1.31, "PBE0-D3(BJ)": 2.79, "r²SCAN": 1.51}}, "definitions": "A cell's energy of solution is that of moving one molecule or atom from the vacuum to the lowest site found in that cell, and is negative where it binds. The gas has to stay whole, with no new covalent bond, though it may bind to a metal's ion, and H₂O, NH₃, HF and H₂ to any cation. The potential relaxed it from dozens of starts in each cell, and r²SCAN+rVV10 from the lowest few of those. A real film also has rare sites that cells so small lack, which could hold the first of a gas more tightly. The gas's vibrations are harmonic, with the film held. One whose force constant is negative or under 0.05 eV/Å² is listed as soft, and is raised to that wherever it's used. The film's strain energy is that of its atoms as they stand, with the gas taken away, minus the relaxed film's. Two of the film's atoms count as bonded up to 0.33 Å beyond their covalent radii's sum, but not a metal to a metal, Si or Ge, nor two cations that only share an edge. A bond is listed as broken or made only if their distance also changes by more than 0.5 Å.", "cells_with_a_value": 5, "doubts": ["Some of these results are doubtful; see the notes after them."], "free_gas_in_r²SCAN+rVV10": {"bonds_Å": [1.98], "wavenumbers_per_cm": [560]}, "median_energy_of_solution_eV": {"r²SCAN+rVV10": -0.57, "rev-vdW-DF2": -0.58, "PBE0-D3(BJ)": -0.51, "r²SCAN": -0.14}, "methods_with_dispersion_agree": {"on_the_sign": true, "spread_eV": 0.07, "as_a_percent_of_r²SCAN+rVV10's": 12}, "r²SCAN+rVV10's_median_with_the_gas's_zero-point_energy_eV": -0.55, "by_cell": {"cell 1": {"energy_above_the_free_gas_eV": {"r²SCAN+rVV10": -0.52, "rev-vdW-DF2": -0.56, "PBE0-D3(BJ)": -0.42, "r²SCAN": -0.08}, "r²SCAN+rVV10": {"zero-point_energy_above_the_free_gas's_eV": 0.02, "gas's_wavenumbers_per_cm": [40, 80, 90, 140, 150, 390], "gas's_bonds_Å": [2.057], "nearest_contacts_Å": "Cl···S 2.76, Cl···S 3.21, Cl···S 3.30, Cl···S 3.43, Cl···S 3.48, Cl···S 3.48", "gas's_Bader_charge": -0.16, "from_its_centre_to_the_untouched_film's_nearest_atom_Å": 1.41, "film's_largest_move_Å": "Ge 3.02", "film's_strain_energy_eV": 0.12, "part_of_that_which_stays_once_the_film_is_relaxed_without_the_gas_eV": 0.06, "film's_bonds_changed": "none", "gas's_atoms_from_its_centre_Å": "Cl -0.61 0.63 0.54; Cl 0.61 -0.63 -0.54", "film's_atoms_within_4_Å_of_that_centre": "S -0.89 -2.30 2.03; S -2.56 -1.95 -1.13; S 2.84 -0.77 1.77; S 0.22 2.91 -1.96; S 2.51 -2.34 -1.58"}}, "cell 2": {"energy_above_the_free_gas_eV": {"r²SCAN+rVV10": -0.57, "rev-vdW-DF2": -0.58, "PBE0-D3(BJ)": -0.51, "r²SCAN": -0.14}, "r²SCAN+rVV10": {"zero-point_energy_above_the_free_gas's_eV": 0.02, "gas's_wavenumbers_per_cm": [60, 60, 90, 110, 130, 430], "gas's_bonds_Å": [2.023], "nearest_contacts_Å": "Cl···S 3.07, Cl···S 3.33, Cl···S 3.37, Cl···S 3.41, Cl···S 3.41, Cl···S 3.41", "gas's_Bader_charge": -0.1, "from_its_centre_to_the_untouched_film's_nearest_atom_Å": 3.15, "film's_largest_move_Å": "S 0.24", "film's_strain_energy_eV": 0.06, "film's_bonds_changed": "none", "gas's_atoms_from_its_centre_Å": "Cl -0.14 0.50 0.87; Cl 0.14 -0.50 -0.87", "film's_atoms_within_4_Å_of_that_centre": "S 3.09 -0.59 0.94; S -0.84 2.78 -1.57; S -3.26 -0.59 -1.03; S -1.07 -3.47 0.00; Ge -3.02 -2.39 0.21; S 2.73 2.66 -0.98"}}, "cell 3": {"energy_above_the_free_gas_eV": {"r²SCAN+rVV10": -0.47, "rev-vdW-DF2": -0.51, "PBE0-D3(BJ)": -0.4, "r²SCAN": -0.03}, "r²SCAN+rVV10": {"zero-point_energy_above_the_free_gas's_eV": 0.02, "gas's_wavenumbers_per_cm": [70, 90, 110, 150, 160, 350], "gas's_bonds_Å": [2.094], "nearest_contacts_Å": "Cl···S 2.61, Cl···S 3.38, Cl···S 3.39, Cl···S 3.40, Cl···Ge 3.42, Cl···S 3.49", "gas's_Bader_charge": -0.23, "from_its_centre_to_the_untouched_film's_nearest_atom_Å": 2.84, "film's_largest_move_Å": "S 0.60", "film's_strain_energy_eV": 0.23, "film's_bonds_changed": "none", "gas's_atoms_from_its_centre_Å": "Cl -0.78 -0.08 0.69; Cl 0.78 0.08 -0.69", "film's_atoms_within_4_Å_of_that_centre": "S 0.55 3.29 0.38; S 2.35 0.48 2.40; Ge 2.42 2.38 1.23; S -2.81 -0.31 2.33; S 1.05 -3.14 -1.70; S -2.35 -2.02 -2.29; S -0.29 -3.16 2.24; Ge -0.36 -2.32 -3.20; S -0.05 -0.26 -3.97"}}, "cell 4": {"energy_above_the_free_gas_eV": {"r²SCAN+rVV10": -0.71, "rev-vdW-DF2": -0.81, "PBE0-D3(BJ)": -0.57, "r²SCAN": -0.37}, "r²SCAN+rVV10": {"zero-point_energy_above_the_free_gas's_eV": 0.02, "gas's_wavenumbers_per_cm": [50, 70, 100, 140, 160, 280], "gas's_bonds_Å": [2.153], "nearest_contacts_Å": "Cl···S 2.54, Cl···S 3.38, Cl···S 3.63, Cl···S 3.65, Cl···Ge 3.66, Cl···S 3.68", "gas's_Bader_charge": -0.29, "from_its_centre_to_the_untouched_film's_nearest_atom_Å": 3.49, "film's_largest_move_Å": "S 0.22", "film's_strain_energy_eV": 0.1, "film's_bonds_changed": "none", "gas's_atoms_from_its_centre_Å": "Cl 0.25 0.47 -0.93; Cl -0.25 -0.47 0.93", "film's_atoms_within_4_Å_of_that_centre": "S -2.35 2.12 1.51; S 3.07 1.10 1.48; S 0.83 1.79 -3.02; S -3.54 -0.53 -0.66"}}, "cell 5": {"energy_above_the_free_gas_eV": {"r²SCAN+rVV10": -0.76, "rev-vdW-DF2": -0.84, "PBE0-D3(BJ)": -0.61, "r²SCAN": -0.39}, "r²SCAN+rVV10": {"zero-point_energy_above_the_free_gas's_eV": 0.01, "gas's_wavenumbers_per_cm": [30, 50, 90, 130, 140, 320], "gas's_bonds_Å": [2.107], "nearest_contacts_Å": "Cl···S 2.65, Cl···S 3.28, Cl···S 3.45, Cl···Ge 3.49, Cl···S 3.55, Cl···S 3.59", "gas's_Bader_charge": -0.22, "from_its_centre_to_the_untouched_film's_nearest_atom_Å": 3.68, "film's_largest_move_Å": "S 0.15", "film's_strain_energy_eV": 0.04, "film's_bonds_changed": "none", "gas's_atoms_from_its_centre_Å": "Cl -0.44 0.31 0.91; Cl 0.44 -0.31 -0.91", "film's_atoms_within_4_Å_of_that_centre": "S -1.13 0.92 3.39; S -3.09 1.37 -1.95; S -1.53 -2.70 2.45; S -0.08 2.47 -3.12"}}}, "notes_on_the_results": {"doubts": ["The gas broke up or bonded to the film in 428 of the learned potential's 1366 relaxations to a site. Those runs are left out. Many starts force it into tight places, so that share isn't a likelihood. Such a reaction could hold it more tightly, or carry it through in another form."]}, "run_times": ["r²SCAN+rVV10 relaxation and vibrations of the free gas, in VASP (2 atoms): 328 s on 16 vCPUs (AMD EPYC).", "single points in r²SCAN+rVV10, then rev-vdW-DF2, then r²SCAN, then PBE0-D3(BJ), in VASP, 16 runs (2 to 104 atoms): 321 to 9,187 s each on 16 vCPUs (AMD EPYC, Intel Xeon).", "r²SCAN+rVV10 relaxation of the film alone, in VASP, 12 runs (102 atoms): 590 to 6,692 s each on 16 vCPUs (AMD EPYC, Intel Xeon).", "the search for sites and paths with the learned potential PET-MAD-S 1.6, 5 runs (104 atoms): 2,947 to 7,411 s each on 16 vCPUs (AMD EPYC, Intel Xeon).", "r²SCAN+rVV10 relaxation of the gas at a site, in VASP, 20 runs (104 atoms): 417 to 2,326 s each on 16 vCPUs (AMD EPYC, Intel Xeon).", "r²SCAN+rVV10 search for the saddle at a top, in VASP, 40 runs (104 atoms): 895 to 15,450 s each on 16 vCPUs (AMD EPYC, Intel Xeon).", "r²SCAN+rVV10 relaxations from both sides of the highest top, in VASP, 5 runs (104 atoms): 3,491 to 5,277 s each on 16 vCPUs (AMD EPYC, Intel Xeon).", "single points in r²SCAN+rVV10, in VASP, 10 runs (102 atoms): 606 to 1,011 s each on 16 vCPUs (AMD EPYC, Intel Xeon).", "r²SCAN+rVV10 vibrations of the gas in the held film, in VASP, 10 runs (104 atoms): 2,154 to 4,691 s each on 16 vCPUs (AMD EPYC, Intel Xeon)."]}